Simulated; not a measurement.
{"formula": "Cs2AgNbSe4", "space_group": "Fddd", "property": "band gap", "method": {"name": "HSE06, without phonons or spin–orbit coupling, but for the values that name the coupling", "program": "dft", "known_error": "In our tests on nine compounds of Cu with an early transition metal, HSE06 was usually too wide, by 0.3 eV on average, and in two such oxides of Ag it was within 0.25."}, "notes": ["HSE06's band edges were sought on its k-mesh, at points where the ground state's bands lie at or near their edges, and where its own levels pointed to a narrower gap. So a place that symmetry doesn't fix is usually taken from those bands, and is only rough.", "Coordinates of k are in the reciprocal axes of the conventional cell."], "structure": {"origin_choice": 2, "cell": {"a": 6.097, "b": 14.423, "c": 25.071}, "sites": [["Cs", "16g", 0.125, 0.125, 0.4442], ["Ag", "8a", 0.125, 0.125, 0.125], ["Nb", "8b", 0.125, 0.125, 0.625], ["Se", "32h", 0.0965, 0.2761, 0.9316]], "relaxed_in": "r²SCAN+rVV10", "starting_structure": "a measured one from the Crystallography Open Database"}, "values": {"band_gap_eV": 2.67, "gap_type": "indirect", "valence_top_at": "near k = (0.51, 0, 0.04)", "conduction_bottom_at": "Γ", "least_direct_gap_eV": 2.8, "least_direct_gap_at": "near k = (0.51, 0, 0.04)", "band_gap_with_spin_orbit_eV": 2.65}, "ground_state": {"method": "r²SCAN+rVV10", "program": "dft", "energy_above_hull_meV_per_atom": 0, "band_gap_eV": 2.1, "magnetic_order": "none"}, "notes_on_the_results": {"notes": ["The gap with spin–orbit coupling is HSE06's, less the 0.02 eV that the coupling takes from the gap in r²SCAN on this structure."]}, "run_times": {"this_property": ["HSE06 single point with band energies (16 atoms, 24 k-points, bands at 1 k-point): 38 s on 32 vCPUs (AMD EPYC).", "r²SCAN single point, 2 runs (16 atoms): 18 s (20 k-points) and 39 s (80 k-points) on 4 vCPUs (AMD EPYC).", "r²SCAN single point with band energies, 3 runs (16 atoms, 20 k-points): from 11 s (bands at 32 k-points) to 16 s (bands at 45 k-points) on 16 vCPUs (AMD EPYC), summing to 43 s.", "r²SCAN+SOC single point with band energies (16 atoms, 20 k-points, with a search for the band edges over many further k-points): 37 s on 16 vCPUs (AMD EPYC).", "Together these used 45 vCPU-minutes.", "Of these, the runs added for a study of the band edges with spin–orbit coupling (methods run: r²SCAN, r²SCAN+SOC) used 25 vCPU-minutes.", "A calculation may also rest on runs that weren't added for it."]}}